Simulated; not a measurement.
{"formula": "LiLa2PtO6", "space_group": "P2_1/c", "property": "Bader charges", "method": {"name": "r²SCAN, with Bader's analysis of the density", "program": "our DFT code", "known_error": "In our tests on over 100 crystals, our DFT code's and VASP's mean charges of an element differed by 0.01 e in the median, and by about 0.3 e at most, in perchlorates, where our DFT code's match a calculation with all the electrons."}, "notes": ["A Bader charge is not an oxidation state: in a salt it's usually smaller, and in an alloy it also counts how the atoms share the space.", "Our own script averages the atoms' charges, and gives any maximum of the density on a bond between two like atoms of a non-metal or metalloid to those atoms.", "Electrons between the atoms, as in an electride, count as an atom's unless the density has a maximum there.", "The values leave out spin–orbit coupling.", "The remaining notes are on the crystal's structure and ground state.", "Without a U, r²SCAN can turn an insulating oxide or halide with moments into a metal.", "The magnetic orders were compared without spin–orbit coupling, which is strong on Pt, and can change which is lowest.", "r²SCAN can give a metal moments that are too large, or that the real one lacks, and can choose the wrong order."], "caution": "The crystal's structure or ground state is in some doubt; see the notes after the results.", "values": {"mean_charges_e": {"Li": 0.91, "La": 2.17, "Pt": 1.71, "O": -1.16}, "mean_basin_volumes_Å3": {"Li": 2.9, "La": 17.6, "Pt": 11.3, "O": 12.4}}, "structure": {"cell": {"a": 5.55, "b": 5.688, "c": 9.571, "beta": 125.03}, "sites": [["Li", "2a", 0, 0, 0], ["La", "4e", 0.2373, 0.0518, 0.7481], ["Pt", "2d", 0.5, 0, 0.5], ["O", "4e", 0.1667, 0.2002, 0.4554], ["O", "4e", 0.2636, 0.7152, 0.4586], ["O", "4e", 0.3331, 0.0187, 0.2543]], "relaxed_in": "r²SCAN", "starting_structure": "a calculated one from the Alexandria database"}, "ground_state": {"method": "r²SCAN", "program": "our DFT code", "energy_above_hull_meV_per_atom": 0, "magnetic_order": "ferromagnetic", "kind_of_order_is_decided_in_this_method": false}, "notes_on_the_results": {"notes": ["The remaining notes are on the crystal's structure and ground state.", "The magnetic order is undecided, since the lowest states are too close to rank with confidence."]}, "run_times": {"this_property": ["Our DFT code, r²SCAN single point with Bader charges (20 atoms, 448 k-points, spin-polarised): 3.2 min on 16 vCPUs (Intel Xeon)."]}}